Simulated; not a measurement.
{"formula": "CaAuSi", "space_group": "P6_3/mmc", "property": "orbital make-up of the electronic states", "method": {"name": "r²SCAN, with Löwdin's projections of the states", "program": "our DFT code", "known_error": "In our tests on 61 crystals, our DFT code and VASP agreed within 0.05 eV on a centre and 1 point on a share nine times in ten, but another choice of orbitals often changes a share by 10 to 60% of itself, and typically moves a centre by 0.1 eV, or by 0.3 for an early metal's d and 0.7 for a metal's p."}, "notes": ["Our DFT code projects the states on free atoms' orbitals, made orthogonal by Löwdin's method, and our own script averages over energy, so counts and shares are approximate.", "A shell's centre is the mean energy of the middle 80% of its filled states, over all its element's atoms, and its marks are the means around their 10% and 90% points. Its count includes its share of the bonds, so a formally empty shell has one too.", "Energies are from the Fermi level, and states are counted down to −12 eV, or −17 for Si 3p. A shell may have gaps between its marks, so its centre is a mean and needn't be a level. Weight in a distant band can pull a mark far out, and the centre too.", "Densities of states are of both spins, and are converged to about 5%, except beside narrow peaks and in dips. Those at the Fermi level are averaged over about 0.1 eV, so beside a steep edge they take in its tail.", "The rest of the states lies in shells that aren't named, such as most elements' outer s, or in no orbital, as between the atoms. Most metals' empty p shells aren't projected on, so their neighbours' counts and shares take in part of that weight.", "The empty d shell of Ca is projected on for the shares, and not for the counts.", "The d shell of Ca is wide enough to take in part of the neighbours' states, so its weight at the Fermi level can be too high.", "These states are calculated without spin–orbit coupling, which would split Au 5d."], "caution": "The crystal's structure or ground state is in some doubt; see the notes after the results.", "values": {"filled_shells": {"Au 5d": {"electrons_per_atom": 9.6, "centre_eV": -5.22, "lower_mark_eV": -6.4, "upper_mark_eV": -3.9}, "Si 3p": {"electrons_per_atom": 3.6, "centre_eV": -2.44, "lower_mark_eV": -6.0, "upper_mark_eV": -0.3}}, "states_at_the_fermi_level_per_eV_per_atom": 0.44, "mean_states_per_eV_per_atom_in_ranges_from_the_fermi_level": {"−1.5 to 0 eV": 0.55, "−0.3 to 0 eV": 0.63, "0 to 0.3 eV": 0.39, "0 to 1.5 eV": 0.33}, "shares_at_the_fermi_level_percent": {"Si 3p": 58, "Ca 3d": 21, "Au 5d": 10, "the rest": 11}, "states_at_the_fermi_level_per_eV_per_atom_of_its_element": {"Ca 3d": 0.27, "Au 5d": 0.14, "Si 3p": 0.75}}, "structure": {"cell": {"a": 4.235, "c": 8.466}, "sites": [["Ca", "2a", 0, 0, 0], ["Au", "2c", "1/3", "2/3", 0.25], ["Si", "2d", "1/3", "2/3", 0.75]], "relaxed_in": "r²SCAN", "starting_structure": "a calculated one from the Alexandria database"}, "ground_state": {"method": "r²SCAN", "program": "our DFT code", "energy_above_hull_meV_per_atom": 39, "magnetic_order": "ferromagnetic"}, "notes_on_the_results": {"notes": ["Within 1.5 eV of the Fermi level the density of states, per eV and atom and averaged over about 0.1 eV, is highest (0.68) at −0.20 eV. It stays above half of that from −1.88 to +0.42 eV, which reaches beyond those 1.5 eV. Within 1.5 eV of the Fermi level it is lowest (0.14) at +0.70 eV.", "The remaining notes are on the crystal's structure and ground state.", "The crystal lies 39 meV per atom above another structure of this formula, one from OQMD in space group Imm2.", "DFT often gives a metal weak moments that the real one lacks, so this one's may not be real."]}, "run_times": {"this_property": ["Our DFT code, r²SCAN single point with density of states, 4 runs (6 atoms, 2,592-point k-mesh for the density of states, spin-polarised): from 18 s (500 k-points) to 32 s (1,575 k-points) on 16 vCPUs (Intel Xeon), summing to 1.7 min.", "Of these, the runs added for the analysis of the shells (methods run: r²SCAN) used 13 vCPU-minutes.", "Of these, the runs added for the analysis of the Fermi level (methods run: r²SCAN) used 14 vCPU-minutes.", "A calculation may also rest on runs that weren't added for it."]}}